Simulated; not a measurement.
{"property": "hyperfine couplings of a paramagnetic defect, as ESR and ENDOR would see them", "host": "α-quartz SiO₂", "formula": "SiO2", "defect": "Ga on a site of Si next to Ge on a site of Si", "symbol": "Ga_Si–Ge_Si", "charge": 1, "spin_S": "1", "method": "Every coupling is calculated by DFT, and not measured, in the plane-wave PAW program VASP 6.6.1 (a patched build), with the tensors as in Szász, Hornos, Marsman and Gali (Phys. Rev. B 88, 075202). Each is under its method's name: the screened hybrid HSE06; DD-PBE0, an unscreened hybrid with a share of 1/ε∞ = 0.417 of exact exchange (with ε∞ from r²SCAN in our DFT code); the meta-GGA r²SCAN; or the GGA PBEsol. With less exact exchange a trapped carrier tends to spread further. The cell has 144 sites, on r²SCAN's lattice from our DFT code, with the Γ point alone, a cutoff of 405 eV and the PAW files Ga_d_GW, Ge_d_GW, O and Si_GW. The starting structure and the spin came from an earlier search over sites, shapes and spins, in r²SCAN and HSE06 in our DFT code. HSE06 relaxed it at that spin, aiming at forces under 0.05 eV/Å. Each method was then made self-consistent at that one structure and spin, from HSE06's orbitals. The contact term includes VASP's perturbative term for the core's polarisation at O, which VASP finds with a GGA's potential in every method. It leaves out the frozen core's polarisation at Ga, Ge and Si. No zero-field splitting is given, since this method can't give one for spins on heavier atoms or on separate anions. The calculation is scalar-relativistic, with no spin–orbit coupling, and so has no g shift and no orbital term. It has no vibrations either. Nuclear spins, moments and abundances are from EasySpin's table, after Stone (IAEA INDC(NDS)-0658 and 0650).", "lab_check": "For nuclei other than transition-metal guests' own, the method passed its check against 73 measured couplings of 45 centres: HSE06's median error in a coupling's size was 7%, with 65 within 30%. DD-PBE0's was 7%, r²SCAN's 10% and PBEsol's 19%. HSE06's median error in 16 measured quadrupole couplings' sizes was 8%, and 58 of 71 centres had the point group of their source's model. Signs weren't checked, and many of the measured values were read from abstracts or from others' tables. Another 8 measured centres have no finished calculation.", "known_error": "In tests in HSE06 on a few centres, the largest coupling of the atom with the most spin changed by up to 7% in a cell twice as large (5 centres, in SiC, AlN, Si₃N₄ and HfO₂), by up to 3% with a higher cutoff and finer grids (9 centres), and by under 1% when relaxed further (10). In the first two of those tests, weaker couplings changed by up to 11% and 6%. All of those were at the Γ point. For five more centres in smaller cells of InGaZnO₄, In₂O₃ and ZnO, three of them at a mean-value point, the higher cutoff and finer grids changed none by over 4%. In narrower gaps the spin reaches further, and the errors are larger: for Se⁺ in Si, in PBEsol, 512 sites on a mesh changed the nearest Si's coupling by about 20%, and a weaker one by over a factor of two. Each PAW file was tested on a few small radicals or free ions, against all-electron X2C in PySCF in the same functional, with the coupling's operator by our own code. Each isotope below has VASP's error in a for the worst test with s-like spin, and for the worst with pure p or d spin, whose a comes from polarisation alone, where there was such a test. Those errors are percentages of the all-electron HSE06 value, and a positive one lies on the side away from zero. With p or d spin, much of r²SCAN's and PBEsol's difference from HSE06 in a is this error in the core's treatment, so b and the atoms' spins compare the functionals more fairly. The field gradients weren't tested in that way. Quadrupole couplings of B, Zn, Ga, Ge and In may be somewhat off. Searching 61 defects again, with three times the random moves, found a lower state at 7 of their 183 stable charges (4%).", "definitions": "Couplings are for H = S·A·I, with the state's whole spin S, and include the sign of the isotope's magnetic moment. The isotropic part a is the contact term. The axial part b is half of the dipolar principal value of largest size, so an axial tensor has a + 2b along its axis and a − b across it. At g = 2, 28.0 MHz splits a line by 1 mT. Vzz is the electric field gradient's principal value of largest size, and η is |Vxx − Vyy|/|Vzz|. In the methods other than HSE06, b and Vzz are from the principal values whose axes lie nearest to HSE06's. An atom's spin is the net spin, in electrons, of all the space that is nearer to it than to any other atom, so a vacancy's is shared among its neighbours. The parts by angular momentum are those within its PAW sphere, which misses much of a diffuse orbital and can take in some of a neighbour's. Places are in Å from the defect's middle. They and the axes are in the Cartesian frame of the primitive cell below. A small v is a vacancy.", "notes": ["In PBEsol a level is partly filled, or a filled one lies above an empty one, so there the state isn't a gapped ground state at this spin."], "structure_in_HSE06": {"in_words": "One Ge lies on a 4-fold site of Si, with 4 O at 1.70 to 1.83 Å. One Ga lies on a 4-fold site of Si, with 4 O at 1.73 to 1.95 Å. Those two atoms are 3.42 Å apart.", "atoms_as_element_x_y_z_spin": ["Ge 0.47 -1.28 -1.03 -0.01", "Ga -0.47 1.28 1.03 -0.01", "O -0.62 -2.46 -1.58 0.00", "O 1.39 -0.53 -2.25 0.05", "O 1.37 -1.74 0.34 0.00", "O 1.21 1.46 1.44 0.00", "O -1.65 0.55 2.08 0.08", "O -0.63 0.09 -0.51 0.90", "O -1.09 2.82 0.12 0.79"]}, "spin_on_all_atoms_by_element": {"HSE06": {"Ga": -0.01, "Ge": -0.01, "O": 2.04, "Si": -0.02}, "DD-PBE0": {"Ga": -0.01, "Ge": -0.01, "O": 2.04, "Si": -0.02}, "r²SCAN": {"Ga": -0.02, "Ge": -0.01, "O": 2.06, "Si": -0.03}, "PBEsol": {"Ga": -0.01, "Ge": -0.01, "O": 2.04, "Si": -0.03}}, "isotopes": {"⁶⁹Ga": {"I": "3/2", "γ/2π_MHz/T": 10.248, "Q_barn": 0.171, "natural_abundance_percent": 60.108, "tests_on_radicals": {"with s-like spin": {"all_electron_a_in_HSE06_MHz": 1783, "VASP's_error_percent": {"HSE06": -1, "r²SCAN": -3, "PBEsol": 0}}, "with pure p spin": {"all_electron_a_in_HSE06_MHz": -310, "VASP's_error_percent": {"HSE06": 22, "r²SCAN": 31, "PBEsol": 5}}, "VASP's_error_in_b_in_HSE06_percent": -2}}, "⁷³Ge": {"I": "9/2", "γ/2π_MHz/T": -1.49, "Q_barn": -0.19, "natural_abundance_percent": 7.73, "tests_on_radicals": {"with s-like spin": {"all_electron_a_in_HSE06_MHz": -209, "VASP's_error_percent": {"HSE06": -3, "r²SCAN": -4, "PBEsol": 0}}, "with pure p spin": {"all_electron_a_in_HSE06_MHz": -60.2, "VASP's_error_percent": {"HSE06": -12, "r²SCAN": -18, "PBEsol": 1}}, "VASP's_error_in_b_in_HSE06_percent": -1}}, "¹⁷O": {"I": "5/2", "γ/2π_MHz/T": -5.774, "Q_barn": -0.0256, "natural_abundance_percent": 0.038, "tests_on_radicals": {"with s-like spin": {"all_electron_a_in_HSE06_MHz": -275, "VASP's_error_percent": {"HSE06": 3, "r²SCAN": 15, "PBEsol": 6}}, "with pure p spin": {"all_electron_a_in_HSE06_MHz": -58.8, "VASP's_error_percent": {"HSE06": 5, "r²SCAN": 69, "PBEsol": 19}}, "VASP's_error_in_b_in_HSE06_percent": 2}}, "²⁹Si": {"I": "1/2", "γ/2π_MHz/T": -8.465, "natural_abundance_percent": 4.6832, "tests_on_radicals": {"with s-like spin": {"all_electron_a_in_HSE06_MHz": -416, "VASP's_error_percent": {"HSE06": 1, "r²SCAN": -5, "PBEsol": 2}}, "with pure p spin": {"all_electron_a_in_HSE06_MHz": -145, "VASP's_error_percent": {"HSE06": 3, "r²SCAN": -15, "PBEsol": 8}}, "VASP's_error_in_b_in_HSE06_percent": -1}}}, "about_the_shells": "No symmetry was imposed on the runs. The approximate point group has those of the crystal's operations that keep the nearby atoms within 0.07 Å (0.2 Å in a flexible network, if its bonds match), and the main spins and their couplings within 15%, in HSE06 or on a mesh if one was run. Spins and tensors are averaged over it, since the supercell and its k-point often have less symmetry than the defect. Where they split like nuclei by more than that, the group found is too low. A shell is the nuclei of one element that lie about as far from the defect's middle and whose principal values match within about 5% of the largest, by symmetry or by chance. Its values are their mean, and its place, neighbours and axis are those of one of them. Only the defect's own atoms, those with the most spin and the most strongly coupled are given, and none that lies nearly as close to the defect's image in the next cell. The values are for one frozen structure, whose spin can be gathered on fewer atoms than ESR finds. A real centre that hops or tunnels between like distortions shows their average, and one on another of the host's sites may differ.", "approximate_point_group": "C1", "shells": [{"nucleus": "⁶⁹Ga", "count": 1, "role": "the defect's own", "place_Å": "-0.47 1.28 1.03", "from_the_nearest_atom_with_the_most_spin_Å": 1.95, "neighbours": "4 O at 1.73 to 1.95 Å", "spin_on_each_atom": {"HSE06": -0.013, "DD-PBE0": -0.012, "r²SCAN": -0.016, "PBEsol": -0.01}, "spin_in_its_sphere_in_HSE06": {"s": -0.009, "p": -0.019, "d": 0.007}, "isotropic_a_MHz": {"HSE06": -71.3, "DD-PBE0": -67.8, "r²SCAN": -72.2, "PBEsol": -64.4}, "axial_b_MHz": {"HSE06": 1.19, "DD-PBE0": 1.07, "r²SCAN": 1.12, "PBEsol": 1.23}, "principal_values_in_HSE06_MHz": [-73.5, -71.6, -69.0], "quadrupole_coupling_eQVzz/h_MHz": {"HSE06": -59.9, "DD-PBE0": -64.3, "r²SCAN": -52.1, "PBEsol": -46.4}, "η_in_HSE06": 0.67}, {"nucleus": "⁷³Ge", "count": 1, "role": "the defect's own", "place_Å": "0.47 -1.28 -1.03", "from_the_nearest_atom_with_the_most_spin_Å": 1.83, "neighbours": "4 O at 1.70 to 1.83 Å", "spin_on_each_atom": {"HSE06": -0.011, "DD-PBE0": -0.01, "r²SCAN": -0.012, "PBEsol": -0.007}, "spin_in_its_sphere_in_HSE06": {"s": -0.005, "p": -0.013, "d": 0.002}, "isotropic_a_MHz": {"HSE06": 7.76, "DD-PBE0": 7.71, "r²SCAN": 7.55, "PBEsol": 6.19}, "axial_b_MHz": {"HSE06": 0.2, "DD-PBE0": 0.23, "r²SCAN": 0.21, "PBEsol": 0.15}, "principal_values_in_HSE06_MHz": [8.15, 7.69, 7.44], "axis_of_b_in_HSE06": "-0.43 0.89 0.16", "quadrupole_coupling_eQVzz/h_MHz": {"HSE06": -54.9, "DD-PBE0": -60.5, "r²SCAN": -45.5, "PBEsol": -36.3}, "η_in_HSE06": 0.03}, {"nucleus": "¹⁷O", "count": 1, "role": "the one with the most spin in HSE06", "place_Å": "-0.63 0.09 -0.51", "neighbours": "1 Ge at 1.83 Å and 1 Ga at 1.95 Å", "spin_on_each_atom": {"HSE06": 0.899, "DD-PBE0": 0.957, "r²SCAN": 0.762, "PBEsol": 0.578}, "spin_in_its_sphere_in_HSE06": {"s": 0.013, "p": 0.711}, "isotropic_a_MHz": {"HSE06": -24.3, "DD-PBE0": -32.1, "r²SCAN": -42.9, "PBEsol": -8.14}, "core's_part_of_a_in_HSE06_MHz": 56.4, "axial_b_MHz": {"HSE06": -66.3, "DD-PBE0": -69.7, "r²SCAN": -56.8, "PBEsol": -39.3}, "principal_values_in_HSE06_MHz": [-157, 42.9, 41.1], "axis_of_b_in_HSE06": "-0.56 -0.56 0.60", "quadrupole_coupling_eQVzz/h_MHz": {"HSE06": -13.5, "DD-PBE0": -14.5, "r²SCAN": -10.5, "PBEsol": -5.32}, "η_in_HSE06": 0.66}, {"nucleus": "¹⁷O", "count": 1, "place_Å": "-1.09 2.82 0.12", "from_the_nearest_atom_with_the_most_spin_Å": 2.84, "neighbours": "1 Si at 1.70 Å and 1 Ga at 1.90 Å", "spin_on_each_atom": {"HSE06": 0.792, "DD-PBE0": 0.897, "r²SCAN": 0.617, "PBEsol": 0.482}, "spin_in_its_sphere_in_HSE06": {"s": 0.012, "p": 0.638}, "isotropic_a_MHz": {"HSE06": -24.5, "DD-PBE0": -33.1, "r²SCAN": -36.1, "PBEsol": -8.46}, "core's_part_of_a_in_HSE06_MHz": 50.8, "axial_b_MHz": {"HSE06": -60.0, "DD-PBE0": -67.0, "r²SCAN": -46.2, "PBEsol": -31.7}, "principal_values_in_HSE06_MHz": [-144, 36.3, 34.6], "axis_of_b_in_HSE06": "0.73 -0.01 -0.68", "quadrupole_coupling_eQVzz/h_MHz": {"HSE06": -12.3, "DD-PBE0": -14.4, "r²SCAN": -8.37, "PBEsol": -4.24}, "η_in_HSE06": 0.68}, {"nucleus": "¹⁷O", "count": 1, "place_Å": "-1.21 3.77 -2.20", "from_the_nearest_atom_with_the_most_spin_Å": 4.09, "neighbours": "2 Si at 1.59 to 1.64 Å", "spin_on_each_atom": {"HSE06": 0.093, "DD-PBE0": 0.052, "r²SCAN": 0.11, "PBEsol": 0.095}, "spin_in_its_sphere_in_HSE06": {"s": 0.002, "p": 0.084}, "isotropic_a_MHz": {"HSE06": -6.3, "DD-PBE0": -6.62, "r²SCAN": -8.07, "PBEsol": -2.78}, "core's_part_of_a_in_HSE06_MHz": 6.93, "axial_b_MHz": {"HSE06": -8.45, "DD-PBE0": -5.2, "r²SCAN": -9.63, "PBEsol": -7.74}, "principal_values_in_HSE06_MHz": [-23.2, 2.17, 2.12], "axis_of_b_in_HSE06": "0.62 -0.30 0.72", "quadrupole_coupling_eQVzz/h_MHz": {"HSE06": -4.54, "DD-PBE0": -5.02, "r²SCAN": -4.06, "PBEsol": -4.14}, "η_in_HSE06": 0.47}, {"nucleus": "²⁹Si", "count": 1, "place_Å": "-2.22 3.24 -1.08", "from_the_nearest_atom_with_the_most_spin_Å": 3.57, "neighbours": "4 O at 1.58 to 1.70 Å", "spin_on_each_atom": {"HSE06": -0.017, "DD-PBE0": -0.014, "r²SCAN": -0.017, "PBEsol": -0.01}, "spin_in_its_sphere_in_HSE06": {"s": -0.004, "p": -0.011, "d": -0.006}, "isotropic_a_MHz": {"HSE06": 15.4, "DD-PBE0": 15.5, "r²SCAN": 14.6, "PBEsol": 11.2}, "axial_b_MHz": {"HSE06": 0.41, "DD-PBE0": 0.45, "r²SCAN": 0.27, "PBEsol": 0.15}, "principal_values_in_HSE06_MHz": [16.2, 15.3, 14.7], "axis_of_b_in_HSE06": "-0.67 -0.09 0.73"}, {"nucleus": "¹⁷O", "count": 1, "place_Å": "-3.10 4.29 -0.29", "from_the_nearest_atom_with_the_most_spin_Å": 4.88, "neighbours": "2 Si at 1.59 to 1.64 Å", "spin_on_each_atom": {"HSE06": 0.07, "DD-PBE0": 0.044, "r²SCAN": 0.081, "PBEsol": 0.077}, "spin_in_its_sphere_in_HSE06": {"s": 0.001, "p": 0.064}, "isotropic_a_MHz": {"HSE06": -1.61, "DD-PBE0": -1.81, "r²SCAN": -3.54, "PBEsol": -0.63}, "core's_part_of_a_in_HSE06_MHz": 5.34, "axial_b_MHz": {"HSE06": -6.48, "DD-PBE0": -4.45, "r²SCAN": -7.08, "PBEsol": -6.25}, "principal_values_in_HSE06_MHz": [-14.6, 4.94, 4.79], "axis_of_b_in_HSE06": "-0.46 0.63 -0.62", "quadrupole_coupling_eQVzz/h_MHz": {"HSE06": -4.96, "DD-PBE0": -5.28, "r²SCAN": -4.68, "PBEsol": -4.74}, "η_in_HSE06": 0.45}, {"nucleus": "¹⁷O", "count": 1, "place_Å": "-1.65 0.55 2.08", "from_the_nearest_atom_with_the_most_spin_Å": 2.82, "neighbours": "1 Si at 1.61 Å and 1 Ga at 1.74 Å", "spin_on_each_atom": {"HSE06": 0.077, "DD-PBE0": 0.037, "r²SCAN": 0.141, "PBEsol": 0.163}, "spin_in_its_sphere_in_HSE06": {"s": 0.002, "p": 0.07}, "isotropic_a_MHz": {"HSE06": -3.62, "DD-PBE0": -3.68, "r²SCAN": -7.68, "PBEsol": -2.79}, "core's_part_of_a_in_HSE06_MHz": 5.75, "axial_b_MHz": {"HSE06": 3.62, "DD-PBE0": 1.95, "r²SCAN": 6.06, "PBEsol": 6.52}, "principal_values_in_HSE06_MHz": [-10.8, -3.65, 3.62], "quadrupole_coupling_eQVzz/h_MHz": {"HSE06": -5.63, "DD-PBE0": -5.88, "r²SCAN": -4.69, "PBEsol": -4.43}, "η_in_HSE06": 0.38}], "agreement_between_methods": {"about": "Each is against HSE06. The overlap is 1 − Σ|s − s′|/Σ(|s| + |s′|) over all atoms, and is 1 where their spins are the same. The counts and the mean are over the shells above that have a principal value of 5 MHz or more in HSE06, and the mean is of the changes' sizes, in the principal value whose axis lies nearest to that of HSE06's largest.", "DD-PBE0": {"overlap_of_the_atoms'_spins": 0.92, "shells_with_the_same_sign_of_a": "8 of 8", "same_strongest_shell": true, "mean_change_in_the_largest_principal_value_percent": 15}, "r²SCAN": {"overlap_of_the_atoms'_spins": 0.84, "shells_with_the_same_sign_of_a": "8 of 8", "same_strongest_shell": true, "mean_change_in_the_largest_principal_value_percent": 21}, "PBEsol": {"overlap_of_the_atoms'_spins": 0.69, "shells_with_the_same_sign_of_a": "8 of 8", "same_strongest_shell": true, "mean_change_in_the_largest_principal_value_percent": 34}}, "host_crystal": {"space_group": "P3_221", "primitive_cell_Å": ["4.9192 0.0000 0.0000", "-2.4596 4.2602 0.0000", "0.0000 0.0000 5.4160"], "supercell_matrix": [[-2, 1, 0], [-2, -3, 0], [2, 1, 2]], "nearest_image_Å": 13}, "run_times": ["a rough start in PBEsol or PBEsol+U, an HSE06 relaxation, and the couplings in HSE06 and then in the three other methods, in VASP (144 atoms): 4,930 s on 16 vCPUs (AMD EPYC)."]}